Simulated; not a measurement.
{"formula": "In2GaAlS6", "space_group": "C2/c", "property": "refractive index and optical absorption", "method": {"name": "r²SCAN by independent particles, moved to HSE06's gap, without excitons, local fields, phonons or spin–orbit coupling", "program": "dft", "known_error": "In our tests on 54 crystals with direct gaps over 1.2 eV, it missed the refractive index measured below the gap by 3% on average, while Abbe numbers were about a quarter too high, and absorption near the edge was often only half the measured."}, "notes": ["The onsets share the error of HSE06's gap. In our tests on 150 semiconductors to which it gave 1 to 4 eV, HSE06 missed the measured gap by 0.3 eV on average, and was up to about 1 eV too narrow in ionic ones.", "The remaining notes are on the crystal's structure and ground state.", "The gap in r²SCAN is typically 20 to 30% too narrow, by our tests."], "structure": {"cell": {"a": 11.557, "b": 15.7, "c": 5.907, "beta": 120.49}, "sites": [["In", "8f", 0.1293, 0.0845, 0.0802], ["Ga", "4e", 0, 0.3202, 0.25], ["Al", "4e", 0, 0.6745, 0.25], ["S", "8f", 0.1105, 0.4083, 0.6078], ["S", "8f", 0.1298, 0.0774, 0.6438], ["S", "8f", 0.131, 0.2515, 0.1239]], "relaxed_in": "r²SCAN", "starting_structure": "a calculated one from the Alexandria database"}, "values": {"refractive_index_at_long_wavelengths": 2.4, "electronic_permittivity": 5.74, "refractive_index_at_589_nm": 2.55, "refractive_index_at_589_nm_by_polarisation": {"at 21° from c": 2.52, "at 52° from a": 2.56, "along b": 2.57}, "birefringence_at_long_wavelengths": 0.025, "birefringence_at_589_nm": 0.055, "abbe_number": null, "onset_of_direct_absorption_at_1_per_μm_eV": 2.69, "onset_above_band_gap_eV": 0.45, "onset_of_direct_absorption_at_10_per_μm_eV": 3.48, "direct_absorption_at_589_nm_per_μm": 0, "efficiency_of_an_ideal_solar_cell_0.5_μm_thick_by_direct_absorption_percent": 8.6}, "ground_state": {"method": "r²SCAN", "program": "dft", "energy_above_hull_meV_per_atom": 56, "magnetic_order": "none"}, "notes_on_the_results": {"notes": ["Every transition is moved up by 0.50 eV, which makes the least direct gap 2.24 eV, as in HSE06. That is also its band gap.", "The transition across r²SCAN's least direct gap, at Γ, is weak: its Kane energy 2|p|²/m is 0.21 eV, as a mean over polarisations. That is summed over the 2 transitions within about 0.03 eV of the lowest. The first transition at that point whose mean Kane energy is 1 eV or more lies 0.44 eV higher.", "Direct absorption that is under 1 per μm, but can still matter in a thick piece, begins at the least direct gap of 2.24 eV.", "Some polarisation reaches 1 per μm at 2.66 eV, and at 3.02 eV all of them do, a spread of 0.36 eV. The first polarisation lies along b and the last at 12° from c, 90° apart.", "Up to 9 eV, the mean ε₂, smoothed by 0.1 eV, has a peak of 8.6 at 7.3 eV.", "The mean index rises by 0.1547 from 656 to 486 nm, for an Abbe number of 10.0, which doesn't count, since the crystal absorbs at or near those wavelengths.", "Sunlight (AM1.5G) offers 9.9 mA/cm² above the band gap of 2.24 eV, of which a film 500 nm thick on a mirror, with no reflection at its front, absorbs 4.8. With only the radiative loss of a perfect absorber with that gap, a film's efficiency would be 8.6%."]}, "run_times": {"this_property": ["HSE06 single point with band energies (20 atoms, 24 k-points, bands at 3 k-points): 30 s on 16 vCPUs (AMD EPYC).", "r²SCAN single point with independent-particle optics (20 atoms, 45 k-points, 164 bands, k·p interpolation between the k-points): 1.7 min on 4 vCPUs (AMD EPYC).", "r²SCAN single point with independent-particle optics (20 atoms, 45 k-points, 1 k-point for the optics, 34 empty bands): 25 s on 4 vCPUs (AMD EPYC).", "Together these used 16 vCPU-minutes."]}}